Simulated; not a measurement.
{"formula": "W2CoB2", "space_group": "Immm", "property": "surface energy and work function", "of": {"face": "(0 1 1)", "termination": "half a plane of Co, with WB at 1.13 Å beneath it as cut"}, "method": {"name": "r²SCAN on a slab", "program": "dft", "known_error": "In our r²SCAN tests, work functions were 0.2 eV too low on average and up to 0.7 (37 faces of 16 crystals), and five elements' mean surface energies within 21% of measurement; compounds' are untested."}, "notes": ["The slab has no spin, so any moment that Co would take up at the face is left out.", "The surface stress is rough: in our test on one face of a metal, it went from 0.8 to 1.9 N/m with the mesh and the thickness.", "The cut leaves half of one plane on each side, and a face that ends in a whole plane can have very different values.", "The cut breaks 30.1 W–Co (2.64 to 2.68 Å), 15.0 Co–B (2.07 Å), 15.0 W–B (2.50 Å) and 15.0 W–W (2.85 Å) bonds per nm², for the two new faces together.", "The slab is bare and stoichiometric. A learned potential (PET-OMat) chose its cut and starting positions, from which r²SCAN relaxed it. A reconstruction may have been missed, and no other thickness was tried.", "The values leave out spin–orbit coupling."], "values": {"surface_energy_J_per_m2": 3.98, "work_function_eV": 4.53, "tensile_surface_stress_averaged_over_directions_N_per_m": 4.2, "outer_atoms_move_out_from_slab_middle_A": {"Co": -0.16}}, "structure": {"cell": {"a": 3.167, "b": 4.54, "c": 7.067}, "sites": [["W", "4i", 0, 0, 0.2988], ["Co", "2b", 0, 0.5, 0.5], ["B", "4g", 0, 0.2931, 0]], "relaxed_in": "r²SCAN", "starting_structure": "a measured one from the Crystallography Open Database", "slab": {"atoms": 40, "thickness_A": 15.3, "surface_cell": {"a": 4.49, "b": 6.34, "gamma": 69.2}}}, "ground_state": {"method": "r²SCAN", "program": "dft", "energy_above_hull_meV_per_atom": 0, "magnetic_order": "none"}, "notes_on_the_results": {"notes": ["Another cut of this face gives 3.95 J/m², as the mean of its two sides."]}, "run_times": {"this_property": ["The learned potential PET-OMat, first guess at the structure, which DFT may not use (5 atoms): 7 s on 4 vCPUs (Intel Xeon).", "The learned potential PET-OMat, screening and relaxations of candidate slabs, 3 runs (at most 112 atoms): from 38 s (1 face) to 2.0 min (12 faces) on 16 vCPUs (AMD EPYC), summing to 3.3 min.", "r²SCAN relaxation in a fixed cell, 5 runs (cell with vacuum): from 22 s (20 atoms, 96 k-points, 5 steps) to 54 s (20 atoms, 144 k-points, 6 steps) on 16 vCPUs (AMD EPYC), summing to 3.4 min.", "r²SCAN single point, 8 runs: from 20 s (5 atoms, 5,508 k-points) to 56 s (40 atoms, 117 k-points, cell with vacuum) on 16 vCPUs (AMD EPYC), summing to 5.3 min.", "r²SCAN single point, 2 runs (5 atoms): 41 s (4,030 k-points) and 41 s (4,104 k-points) on 4 vCPUs (AMD EPYC).", "Together these used 3.3 vCPU-hours.", "These runs were for 5 cuts of its faces together."]}}